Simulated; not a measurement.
{"subject": "GaP with Be on 1.56% of the Ga sites (3.9×10²⁰ cm⁻³)", "series": ["Dopants on 1.56% of the Ga sites of GaP (3.9×10²⁰ cm⁻³)", "Be on Ga in GaP"], "host": {"name": "GaP", "space_group": "F-43m", "conventional_vectors_ang": {"a": [5.452, 0.0, 0.0], "b": [0.0, 5.452, 0.0], "c": [0.0, 0.0, 5.452]}, "about": "Its lattice was relaxed beforehand in our DFT code, with r²SCAN.", "conduction_edge_at": "0.86 of the way from Γ to X", "valence_edge_at": "Γ"}, "cell": {"about": "One neutral dopant in a periodic cell with the undoped lattice, so the dopants form an ordered array, all of them substitutional, with no pairs, clusters or compensating defects. It doesn't show whether so much can be dissolved, or how much of it would be active in a real sample. In particular, one neutral dopant can't form a negative DX centre by taking another's electron.", "formula": "Ga63P64Be", "nearest_dopants_apart_ang": 15.4, "vectors_ang": [[0.0, 10.904, 10.904], [10.904, 0.0, 10.904], [10.904, 10.904, 0.0]]}, "structure": {"method": "r²SCAN in VASP 6.6.1 (our patched build), on a k-mesh of 3×3×3, through Γ, with our own optimiser. PBEsol first relaxed 6 starts with no symmetry in a cell of 64 atoms: the dopant on its site, with its neighbours moved out or in, with a bond broken in either of two ways, and shaken. r²SCAN then relaxed the lowest few there, each with the symmetry that it nearly had, and the best once more with no symmetry and a bond stretched. The lowest, and up to three others that might be lower at this concentration, were then relaxed in this cell. A form with less symmetry is taken only if it's lower by about 0.03 eV. In r²SCAN, a dopant whose valence differs from the replaced atom's began with a moment, and unless one is given lost it, or was lower without it. A hybrid's own relaxation, which wasn't run, might trap a carrier that this leaves free.", "site": "Ga site, beside 4 P", "point_group": "-43m", "keeps_the_site's_symmetry": true, "dopant's_move_ang": 0.0, "bonds_ang": ["P 2.216", "P 2.216", "P 2.216", "P 2.216"], "the_replaced_atom's_bonds_ang": ["P 2.361", "P 2.361", "P 2.361", "P 2.361"], "atoms_near_the_dopant_ang": ["Be 0.000 0.000 0.000", "P -1.279 -1.279 1.280", "P 1.280 1.280 1.280", "P -1.280 1.280 -1.280", "P 1.280 -1.280 -1.280", "Ga 2.689 2.689 0.026", "Ga -2.689 -2.689 0.026", "Ga 2.689 0.026 2.689", "Ga -0.026 -2.689 2.689", "Ga -2.689 0.026 -2.689", "Ga -0.026 2.689 -2.689", "Ga 0.026 2.689 2.689", "Ga -2.689 -0.026 2.689", "Ga -2.689 2.689 -0.026", "Ga 0.026 -2.689 -2.689", "Ga 2.689 -0.026 -2.689", "Ga 2.689 -2.689 -0.026"]}, "lattice_strain": {"method": "r²SCAN in VASP 6.6.1 (our patched build): the doped cell's stress, less the undoped cell's and corrected for the plane waves' cutoff and the forces left on its atoms, over the host's stiffness. This is the strain that would free the cell, to first order, averaged over the dopant's orientations. It includes the free carriers' own effect. The bands below are at the undoped lattice, and the gap's further change is the undoped host's under this strain, in r²SCAN.", "known_error": "Against measured lattices, for 17 dopants in Si, Ge, diamond, GaAs, GaSb and two oxides, the median error in the strain over the dopants' density was 0.25 Å³, or 9%, with every sign right, which passed our check. In those oxides, Nb's in SrTiO₃ was 1% too large, and Sn's in In₂O₃ 37% too small. It has no layered host.", "mean_linear_strain_percent": -0.146, "linear_strain_over_the_dopants'_density_ang3": -3.78, "gap's_further_change_eV": -0.007}, "bands": {"method": "Each method is a self-consistent run in VASP 6.6.1 (our patched build) on the structure above, with a Gaussian smearing of 0.08 eV and no spin–orbit coupling. Our own script unfolds its orbitals by projecting them on the host's Bloch states. A doped cell's band edge is where most of the weight of the host's edge state has gone, so the dopant's own states may lie in the gap beyond it. Where the dopant splits degenerate states, an edge or valley is the mean of those that fold onto one k-point of the cell. Changes are from the same cell with no dopant, and an edge's own shift is against the mean potential at the cores of the host's atoms beyond the dopant's neighbours. A share on an atom is that of the weight within all the atoms' spheres. Carriers count as free where over half of their orbital (or 35%, if that gives a whole number of them) lies on the host's few states nearest the edge, or nearly all on its nearest dozen, and the edge itself holds some. Two filled orbitals that share one such state evenly count as one. The plane waves reach 430 eV, with the PAW files Be_GW, Ga_d_GW and P_GW. The undoped host's Fermi surface for that many carriers comes from fine k-meshes of its primitive cell, in the same method, at 0 K, and gives the rigid bands' values. The unfolded band's shift and slope at 4 pairs of k-points then give the values with the dopant, and those with the same carriers in a uniform background in its place. Those points lie away from the array's Bragg planes, on HSE06's surface for the nearest of 0.5, 1, 2 or 3 carriers in the cell. An ordered array also slows an orbital just by mixing in the host's states that it folds nearby, as a random alloy wouldn't. So the slope is divided by that which the same mixture of up to 14 of the nearest would have in the rigid bands. The Fermi level and the edges keep the array's repulsion between those states, except among nearly level ones, whose mean is taken. The optical mass is ne²/ε₀ωp², with ωp unscreened, so a measured plasma edge lies lower by about √ε∞. It has no enhancement by phonons. None of these functionals has the carriers' dynamical screening, which narrows a real doped crystal's gap, and only the hybrid has part of their exchange. The array folds host states near the valence edge onto each other, and the dopant's self-consistent potential mixes them. The scattering potential is the root-mean-square matrix element between those that first become nearly level, about 0.20 eV from the edge and 0.50 Å⁻¹ apart, times the cell's volume. Where a second band is nearly level at the same wavevector, the mean includes the element with it too, which may be zero by symmetry. In the Born approximation the rate of scattering between them goes as its square. It isn't a mobility, and says nothing of scattering between other states. It's left out where the dopant mixes them strongly with further levels.", "known_error": "The masses missed our check against measured plasma energies: for 10 pairs of host and dopant, HSE06's median error was 32%, and the meta-GGAs' 19 to 34%. In HSE06, Mo in In₂O₃ got no mass, and counts as a miss. P in Ge was within 1%, Sn in In₂O₃ about 10% too light, C in GaAs 45% too heavy, and Nb in SrTiO₃ 65% too light. Two labs' masses for Al in ZnO themselves differ by a factor of 1.8. The rise of the absorption edge, or of the Fermi level over the valence edge, missed our check: for 10 donors in oxides and GaN, HSE06's was always above the measured one, by a median of 0.24 eV, or 82%, and the meta-GGAs' by 0.23 to 0.29 eV. It had the right order in 39 of the 41 pairs of one lab's samples that differ by over 0.05 eV. The gap's narrowing by carriers missed our check: for Si in β-Ga₂O₃ and Zn in GaAs, HSE06 gave only about 12% of that inferred from measurements, and the meta-GGAs about 5%. In our tests on F in ZnO and Al in Si, a cutoff of 620 eV with finer grids moved the meta-GGAs' change of gap, Fermi level and mass by at most 1%. For Al in 54 atoms of Si, a finer k-mesh moved HSE06's by 3%, 1% and under 1%. The array's shape matters. For 147 dopants in two shapes of cell, scaled to one concentration, r²SCAN's change of gap differed by a median of 0.012 eV (28% of it), and for one in ten by over 0.04 eV, or more than its own size. Between two shapes of cell, for 120 donors and acceptors in r²SCAN, the dopant's effect on the Fermi level differed by a median of 0.006 eV (2% of its depth), and for one in ten by over 0.04 eV (9%). Its effect on the mass differed by under 4% of the mass for nine in ten.", "r²SCAN, a meta-GGA": {"k_mesh": "3×3×3, through Γ", "spin": "It was run without spin.", "outcome": "Each dopant gives 1 free hole to the host's valence band, or 3.9×10²⁰ cm⁻³.", "undoped_gap_eV": 1.851, "gap_change_eV": -0.003, "conduction_edge": {"shift_eV": 0.029, "weight_kept_percent": 100, "on_the_dopant_percent": 0.2}, "valence_edge": {"shift_eV": 0.032, "weight_kept_percent": 99, "on_the_dopant_percent": 0.4}, "next_valleys": [{"band": "conduction", "at": "L", "from_the_edge_when_undoped_eV": 0.184, "change_eV": -0.003}, {"band": "conduction", "at": "Γ", "from_the_edge_when_undoped_eV": 0.486, "change_eV": -0.001}], "free_holes": {"with_the_dopant": {"fermi_level_below_the_valence_edge_eV": 0.136, "fermi_level_below_the_conduction_edge_eV": 1.983, "optical_mass_in_electron_masses": 0.437, "unscreened_plasma_energy_eV": 1.1}, "undoped_in_a_uniform_background": {"gap_change_eV": 0.012, "fermi_level_below_the_valence_edge_eV": 0.137, "optical_mass_in_electron_masses": 0.433, "unscreened_plasma_energy_eV": 1.11}, "undoped_with_rigid_bands": {"fermi_level_below_the_valence_edge_eV": 0.137, "optical_mass_in_electron_masses": 0.432, "unscreened_plasma_energy_eV": 1.11, "states_at_the_fermi_level_per_eV_cm3": 4.3e+21}, "rigid_bands'_change_with_spin_orbit_coupling": {"fermi_level's_depth_eV": 0.026, "optical_mass_percent": 8}}, "band_at_the_fermi_surface": {"slope_over_the_undoped_band's": 0.99, "at_each_pair_of_k_points": [0.99, 0.99, 0.99, 0.99], "with_only_the_seven_nearest_put_down_to_the_array": 0.99, "with_the_array's_own_slowing": 0.98, "weight_kept_percent": 99, "on_the_dopant_percent": 0.4, "on_the_replaced_atom_when_undoped_percent": 0.4}, "scattering_potential_for_holes_eV_ang3": 20.0}, "TASK, a meta-GGA made for band gaps": {"k_mesh": "3×3×3, through Γ", "spin": "It was run without spin.", "outcome": "Each dopant gives 1 free hole to the host's valence band, or 3.9×10²⁰ cm⁻³.", "undoped_gap_eV": 2.368, "gap_change_eV": -0.01, "conduction_edge": {"shift_eV": 0.03, "weight_kept_percent": 99, "on_the_dopant_percent": 0.2}, "valence_edge": {"shift_eV": 0.04, "weight_kept_percent": 99, "on_the_dopant_percent": 0.4}, "next_valleys": [{"band": "conduction", "at": "L", "from_the_edge_when_undoped_eV": 0.232, "change_eV": -0.002}, {"band": "conduction", "at": "Γ", "from_the_edge_when_undoped_eV": 0.797, "change_eV": -0.008}], "free_holes": {"with_the_dopant": {"fermi_level_below_the_valence_edge_eV": 0.144, "fermi_level_below_the_conduction_edge_eV": 2.502, "optical_mass_in_electron_masses": 0.42, "unscreened_plasma_energy_eV": 1.12}, "undoped_in_a_uniform_background": {"gap_change_eV": 0.012, "fermi_level_below_the_valence_edge_eV": 0.145, "optical_mass_in_electron_masses": 0.416, "unscreened_plasma_energy_eV": 1.13}, "undoped_with_rigid_bands": {"fermi_level_below_the_valence_edge_eV": 0.145, "optical_mass_in_electron_masses": 0.415, "unscreened_plasma_energy_eV": 1.13, "states_at_the_fermi_level_per_eV_cm3": 4e+21}}, "band_at_the_fermi_surface": {"slope_over_the_undoped_band's": 0.99, "at_each_pair_of_k_points": [0.99, 0.99, 0.99, 0.99], "with_only_the_seven_nearest_put_down_to_the_array": 0.99, "with_the_array's_own_slowing": 0.98, "weight_kept_percent": 99, "on_the_dopant_percent": 0.4, "on_the_replaced_atom_when_undoped_percent": 0.4}, "scattering_potential_for_holes_eV_ang3": 21.0}, "LAK, a meta-GGA made for gaps and bonding": {"k_mesh": "3×3×3, through Γ", "spin": "It was run without spin.", "outcome": "Each dopant gives 1 free hole to the host's valence band, or 3.9×10²⁰ cm⁻³.", "undoped_gap_eV": 2.251, "gap_change_eV": -0.007, "conduction_edge": {"shift_eV": 0.03, "weight_kept_percent": 99, "on_the_dopant_percent": 0.2}, "valence_edge": {"shift_eV": 0.037, "weight_kept_percent": 99, "on_the_dopant_percent": 0.4}, "next_valleys": [{"band": "conduction", "at": "L", "from_the_edge_when_undoped_eV": 0.229, "change_eV": -0.004}, {"band": "conduction", "at": "Γ", "from_the_edge_when_undoped_eV": 0.66, "change_eV": -0.006}], "free_holes": {"with_the_dopant": {"fermi_level_below_the_valence_edge_eV": 0.13, "fermi_level_below_the_conduction_edge_eV": 2.374, "optical_mass_in_electron_masses": 0.47, "unscreened_plasma_energy_eV": 1.06}, "undoped_in_a_uniform_background": {"gap_change_eV": 0.011, "fermi_level_below_the_valence_edge_eV": 0.131, "optical_mass_in_electron_masses": 0.465, "unscreened_plasma_energy_eV": 1.07}, "undoped_with_rigid_bands": {"fermi_level_below_the_valence_edge_eV": 0.132, "optical_mass_in_electron_masses": 0.464, "unscreened_plasma_energy_eV": 1.07, "states_at_the_fermi_level_per_eV_cm3": 4.5e+21}}, "band_at_the_fermi_surface": {"slope_over_the_undoped_band's": 0.99, "at_each_pair_of_k_points": [0.99, 0.99, 0.99, 0.99], "with_only_the_seven_nearest_put_down_to_the_array": 0.99, "with_the_array's_own_slowing": 0.98, "weight_kept_percent": 98, "on_the_dopant_percent": 0.5, "on_the_replaced_atom_when_undoped_percent": 0.4}, "scattering_potential_for_holes_eV_ang3": 22.0}, "no_result": {"HSE06": "It wasn't run in this cell."}, "agreement": "The methods agree on the number of free carriers. At the undoped lattice the gap changes by no more than 0.01 eV in r²SCAN, TASK and LAK. Against the rigid bands', the optical mass changes by no more than 8% in r²SCAN, TASK and LAK."}, "run_times": ["PBEsol relaxation of a doped cell in VASP, 6 runs (64 atoms): 177 to 471 s each on 8 vCPUs (AMD EPYC, Intel Xeon).", "r²SCAN relaxation of a doped cell in VASP, 3 runs (64 to 128 atoms): 828 to 3,948 s each on 32 vCPUs (AMD EPYC, Intel Xeon).", "r²SCAN bands of the doped cell in VASP (128 atoms): 3,666 s on 32 vCPUs (Intel Xeon).", "r²SCAN bands of the undoped cell in VASP (128 atoms): 4,149 s on 32 vCPUs (AMD EPYC).", "r²SCAN bands of the undoped cell with carriers in a uniform background in VASP (128 atoms): 3,104 s on 32 vCPUs (AMD EPYC).", "TASK bands of the doped cell in VASP (128 atoms): 6,524 s on 32 vCPUs (Intel Xeon).", "TASK bands of the undoped cell in VASP (128 atoms): 7,103 s on 32 vCPUs (AMD EPYC).", "TASK bands of the undoped cell with carriers in a uniform background in VASP (128 atoms): 4,589 s on 32 vCPUs (AMD EPYC).", "LAK bands of the doped cell in VASP (128 atoms): 2,993 s on 32 vCPUs (AMD EPYC).", "LAK bands of the undoped cell in VASP (128 atoms): 3,531 s on 32 vCPUs (Intel Xeon).", "LAK bands of the undoped cell with carriers in a uniform background in VASP (128 atoms): 3,713 s on 32 vCPUs (AMD EPYC).", "r²SCAN stress of the doped cell in VASP (128 atoms): 3,328 s on 32 vCPUs (AMD EPYC).", "r²SCAN stress of the undoped cell in VASP (128 atoms): 3,200 s on 32 vCPUs (Intel Xeon)."]}